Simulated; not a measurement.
{"material": "amorphous Ni₅₀Al₂₉B₁₂Si₉", "nominal_atomic_percent": {"Al": 29.0, "B": 12.0, "Ni": 50.0, "Si": 9.0}, "how_its_cells_were_made": "The learned potential PET-MAD-S 1.6 cooled 6 melts of about 100 atoms (starting temperature 2300 to 2900 K) at 64 to 80 K/ps, with its pressure corrected to DFT's, to 45% of their starting temperature, and then to 300 K in a few ps. VASP, in r²SCAN at one k-point, without spin, then relaxed each glass's atoms and volume at 0 K. So fast a quench leaves more disorder than a real glass has, and the composition may really crystallise or unmix.", "cell": "Number 6 of 6. One cell's values scatter about the glass's.", "atoms_in_the_cell": {"Al": 30, "B": 12, "Ni": 51, "Si": 9}, "structure": {"method": "A learned potential's quench, relaxed in r²SCAN by VASP.", "cubic_cell_side_angstrom": 10.509, "positions_angstrom": {"Al": [[1.81, 0.56, 5.45], [10.33, 2.19, 9.59], [0.09, 9.44, 1.9], [3.53, 1.8, 9.43], [0.96, 6.41, 7.28], [8.08, 9.31, 7.71], [3.81, 3.08, 5.45], [8.44, 3.53, 2.06], [8.91, 6.41, 6.27], [0.0, 4.28, 5.53], [0.52, 6.2, 9.92], [3.21, 9.23, 4.05], [1.6, 0.2, 8.49], [1.47, 2.65, 6.99], [6.34, 9.4, 1.33], [0.1, 1.21, 3.4], [5.53, 10.4, 6.7], [6.39, 10.24, 4.11], [5.24, 7.94, 5.37], [4.8, 7.76, 10.11], [2.96, 1.65, 3.07], [7.86, 2.18, 4.26], [6.93, 6.96, 3.53], [8.66, 4.45, 8.5], [9.38, 7.84, 3.82], [7.14, 6.54, 8.23], [3.37, 7.41, 7.8], [0.96, 3.14, 1.9], [2.42, 5.06, 3.63], [9.72, 9.44, 9.97]], "B": [[4.96, 2.6, 7.73], [9.74, 2.89, 7.39], [4.91, 1.92, 1.96], [1.39, 9.65, 0.16], [5.69, 5.39, 2.33], [8.49, 10.34, 1.37], [10.49, 9.35, 7.9], [6.05, 4.09, 5.34], [1.48, 8.77, 7.23], [3.59, 0.9, 1.08], [1.67, 8.27, 5.56], [8.18, 2.17, 7.06]], "Ni": [[4.8, 5.45, 4.17], [3.43, 3.06, 1.0], [4.98, 5.83, 8.65], [3.11, 6.99, 5.19], [1.7, 5.3, 1.31], [5.43, 2.52, 3.73], [1.76, 7.45, 2.84], [4.22, 0.74, 4.94], [5.62, 8.27, 7.76], [7.22, 4.82, 10.31], [2.42, 9.86, 1.92], [0.5, 4.26, 8.32], [1.55, 2.82, 4.46], [4.71, 0.06, 2.57], [6.92, 4.44, 3.59], [9.88, 4.32, 0.29], [6.35, 6.88, 1.11], [3.43, 9.93, 10.15], [7.31, 8.42, 9.78], [5.95, 3.5, 1.52], [6.28, 4.18, 7.52], [8.97, 5.41, 4.19], [2.92, 6.11, 9.83], [8.71, 10.23, 3.37], [2.29, 4.83, 6.02], [5.36, 3.31, 9.58], [8.48, 8.34, 1.54], [5.44, 1.07, 0.21], [10.26, 8.27, 6.24], [3.38, 3.84, 8.07], [0.71, 9.36, 4.15], [9.5, 1.6, 1.22], [7.74, 0.51, 6.04], [0.66, 6.49, 4.82], [8.42, 5.86, 1.95], [6.05, 2.24, 6.08], [7.86, 0.37, 10.08], [7.62, 8.51, 5.44], [7.1, 1.24, 2.07], [3.3, 9.36, 6.47], [1.45, 8.27, 9.17], [6.64, 1.54, 8.3], [3.41, 1.32, 7.16], [3.87, 6.2, 1.92], [1.66, 1.17, 0.41], [9.93, 1.91, 5.63], [8.19, 3.89, 6.05], [6.66, 5.99, 5.8], [9.6, 0.75, 7.85], [9.49, 7.44, 8.5], [4.91, 8.09, 2.9]], "Si": [[4.47, 5.44, 6.49], [0.03, 5.81, 2.62], [7.41, 2.52, 10.41], [1.9, 3.9, 10.01], [8.57, 6.63, 10.43], [2.45, 7.82, 0.76], [5.74, 10.01, 9.2], [9.65, 10.2, 5.5], [4.83, 5.08, 0.29]]}}, "density": {"method": "The volume that VASP's r²SCAN gave after the learned potential's quench.", "known_error": "Against 31 measured amorphous metals it was 3% high on average, and its root-mean-square error in a change was 9%.", "g_per_cm3": 5.99}, "resistivity": {"method": "Calculated by the Kubo–Greenwood formula, in r²SCAN without spin, by our plane-wave PAW DFT code, at 500 eV on a shifted 3×3×3 mesh. The formula's delta function is broadened to a half-width of 0.1 eV at 1/e of its height. The conductivity is averaged over the axes. The structure is VASP's relaxed one, with no thermal motion, so the temperature enters only by the Fermi function. Spin–orbit coupling, localisation beyond the cell, and a real sample's impurities, voids and surfaces are left out.", "known_error": "It narrowly missed our bar on 93 measured amorphous metals with under 40% of Mn, Fe and Co. It was about 10% low on average, and the root-mean-square error of the logarithm was 26% (32% among films), against 53% for one constant. By a split made afterwards, the 71 that are based on transition metals give 21% against 28%, with 83% of clearly different pairs in the right order, where our bar is 85%. All ten that measure over 300 µΩ cm came out at 0.4 to 0.7 of that. Only one of the 93 held nitrogen, and none was a boride or phosphide of an early transition metal.", "at_300_k_microohm_cm": 189.0, "at_other_broadenings_microohm_cm": {"0.05 eV": 215.0, "0.2 eV": 175.0, "0.4 eV": 179.0}, "notes_on_the_results": {"cautions": ["Among the checked alloys that were calculated at 100 to 200 µΩ cm, one constant did as well as this method (22%), so a small difference from another such alloy may not be real."]}}, "density_of_states": {"method": "Our sums over the same levels, in r²SCAN without spin, by our plane-wave PAW DFT code, each broadened by exp(−x²/s²) with s = 0.15 eV, and counting both spins.", "known_error": "It wasn't checked against measurements. A measured Sommerfeld coefficient is larger than the bare one, by the electrons' coupling to vibrations and spins.", "at_the_fermi_level_per_ev_and_atom": 0.34}, "run_times": ["r²SCAN ground state and Kubo–Greenwood sums in our DFT code (102 atoms): 166 s on 16 vCPUs (AMD EPYC)."]}